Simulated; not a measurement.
{"formula": "Rb7RhO6", "space_group": "Ibam", "property": "orbital make-up of the electronic states", "method": {"name": "r²SCAN, with Löwdin's projections of the states", "program": "our DFT code", "known_error": "In our tests on 61 crystals, our DFT code and VASP agreed within 0.05 eV on a centre and 1 point on a share nine times in ten, but another choice of orbitals often changes a share by 10 to 60% of itself, and typically moves a centre by 0.1 eV, or by 0.3 for an early metal's d and 0.7 for a metal's p."}, "notes": ["Our DFT code projects the states on free atoms' orbitals, made orthogonal by Löwdin's method, and our own script averages over energy, so counts and shares are approximate.", "A shell's centre is the mean energy of the middle 80% of its filled states, over all its element's atoms, and its marks are the means around their 10% and 90% points. Its count includes its share of the bonds, so a formally empty shell has one too.", "What a shell has below the lowest energy that is counted, as in the 2s bands of N, O and F, is left out, so its count can be short.", "Energies are from the Fermi level, and states are counted down to −12 eV, or −17 for Rb 4p. A shell may have gaps between its marks, so its centre is a mean and needn't be a level. Weight in a distant band can pull a mark far out, and the centre too.", "Densities of states are of both spins, and are converged to about 5%, except beside narrow peaks and in dips. Those at the Fermi level are averaged over about 0.1 eV, so beside a steep edge they take in its tail.", "The empty d shell of Rb isn't projected on, though those of Ca, Sr and Ba are. So the other atoms' figures take in part of that weight, and can read up to about a fifth higher than they would beside one of those three.", "The rest of the states lies in shells that aren't named, such as most elements' outer s, or in no orbital, as between the atoms. Most metals' empty p shells aren't projected on, so their neighbours' counts and shares take in part of that weight.", "These states are calculated without spin–orbit coupling, which would split Rb 4p.", "The remaining notes are on the crystal's structure and ground state.", "Without a U, r²SCAN can turn an insulating oxide or halide with moments into a metal.", "r²SCAN can give a metal moments that are too large, or that the real one lacks, and can choose the wrong order."], "caution": "The crystal's structure or ground state is in some doubt; see the notes after the results.", "values": {"filled_shells": {"Rb 4p": {"electrons_per_atom": 5.9, "centre_eV": -10.88, "lower_mark_eV": -11.3, "upper_mark_eV": -10.5}, "Rh 4d": {"electrons_per_atom": 6.9, "centre_eV": -4.03, "lower_mark_eV": -5.8, "upper_mark_eV": -0.4}, "O 2p": {"electrons_per_atom": 5.1, "centre_eV": -1.89, "lower_mark_eV": -4.8, "upper_mark_eV": -0.4}}, "states_at_the_fermi_level_per_eV_per_atom": 0.6, "mean_states_per_eV_per_atom_in_ranges_from_the_fermi_level": {"−1.5 to 0 eV": 0.82, "−0.3 to 0 eV": 0.57, "0 to 0.3 eV": 0.23, "0 to 1.5 eV": 0.19}, "shares_at_the_fermi_level_percent": {"O 2p": 78, "Rh 4d": 16, "the rest": 6}, "states_at_the_fermi_level_per_eV_per_atom_of_its_element": {"Rh 4d": 1.33, "O 2p": 1.08}}, "structure": {"cell": {"a": 7.244, "b": 13.089, "c": 13.595}, "sites": [["Rb", "4a", 0, 0, 0.25], ["Rb", "8j", 0.2337, 0.0365, 0], ["Rb", "16k", 0.1382, 0.2715, 0.1282], ["Rh", "4b", 0.5, 0, 0.25], ["O", "8j", 0.0874, 0.846, 0], ["O", "16k", 0.1698, 0.4005, 0.294]], "relaxed_in": "r²SCAN", "starting_structure": "a calculated one from the Alexandria database"}, "ground_state": {"method": "r²SCAN", "program": "our DFT code", "energy_above_hull_meV_per_atom": 48, "magnetic_order": "antiferromagnetic", "kind_of_order_is_decided_in_this_method": false}, "notes_on_the_results": {"notes": ["Within 1.5 eV of the Fermi level the density of states, per eV and atom and averaged over about 0.1 eV, is highest (1.86) at −0.40 eV. It stays above half of that from −0.78 to −0.28 eV. Unaveraged, it is under 0.002, as in a gap or a very light band, from about +0.12 to +0.82 eV.", "The remaining notes are on the crystal's structure and ground state.", "The magnetic order is undecided, since the orders that were compared may have ended in different structures or states.", "Against the structure on which the magnetic orders were first compared, the lowest one's relaxation shifts atoms by up to 0.04 Å.", "The ground state's Fermi level lies about 0.1 eV below a gap of about 0.7 eV, with 4 holes between them for every 56 atoms.", "The ground state leaves out spin–orbit coupling, which is strong on Rh, and can change or remove the moments, and with them the order and any gap."]}, "run_times": {"this_property": ["Our DFT code, r²SCAN single point with density of states (56 atoms, 45 k-points, 225-point k-mesh for the density of states, spin-polarised): 10 min on 16 vCPUs (Intel Xeon)."]}}